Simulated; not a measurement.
{"formula": "RbGdCdTe3", "space_group": "Cmcm", "property": "refractive index and optical absorption", "method": {"name": "r²SCAN+rVV10 by independent particles, moved to HSE06's gap, without excitons, local fields, phonons or spin–orbit coupling", "program": "dft", "known_error": "We have no test on magnets, and in our tests on 54 other crystals with direct gaps over 1.2 eV, it missed the refractive index measured below the gap by 3% on average."}, "notes": ["In a magnet one shift for all transitions is crude, and those within an ion's own shell, which colour many such crystals, are missing. If p, d or f levels of Te form a band edge, spin–orbit coupling mixes them, which can brighten a weak or forbidden transition, though not one that parity forbids, and can shrink the spread between polarisations. r²SCAN+rVV10 misplaces the f levels of Gd, so the transitions from or to them are unreliable.", "The onsets share the error of HSE06's gap. In our tests on 150 semiconductors to which it gave 1 to 4 eV, HSE06 missed the measured gap by 0.3 eV on average, and was up to about 1 eV too narrow in ionic ones.", "The remaining notes are on the crystal's structure and ground state.", "The gap in r²SCAN+rVV10 is typically 20 to 30% too narrow, by our tests.", "With spin–orbit coupling a gap in r²SCAN+rVV10 is usually too narrow, so it needn't be nearer the real one than the gap without.", "r²SCAN+rVV10 can choose the wrong magnetic order, or give one to a crystal that really has none."], "caution": "Some of these results are doubtful; see the notes after them.", "structure": {"cell": {"a": 4.511, "b": 15.987, "c": 11.807}, "sites": [["Rb", "4c", 0, 0.2486, 0.25], ["Gd", "4a", 0, 0, 0], ["Cd", "4c", 0, 0.5385, 0.25], ["Te", "4c", 0, 0.9286, 0.25], ["Te", "8f", 0, 0.3689, 0.5498]], "relaxed_in": "r²SCAN+rVV10", "starting_structure": "a calculated one, made by putting other elements into a structure from the Materials Project or the Crystallography Open Database and relaxing it with the learned potential PET-OMat"}, "values": {"refractive_index_at_long_wavelengths": 2.55, "electronic_permittivity": 6.5, "refractive_index_at_589_nm": 2.84, "refractive_index_at_589_nm_by_polarisation": {"along a": 2.92, "along b": 2.69, "along c": 2.9}, "birefringence_at_long_wavelengths": 0.143, "birefringence_at_589_nm": 0.237, "abbe_number": null, "onset_of_direct_absorption_at_1_per_μm_eV": 2.47, "onset_above_band_gap_eV": 0.26, "onset_of_direct_absorption_at_10_per_μm_eV": 2.9, "direct_absorption_at_589_nm_per_μm": 0, "efficiency_of_an_ideal_solar_cell_0.5_μm_thick_by_direct_absorption_percent": 11.9}, "ground_state": {"method": "r²SCAN+rVV10", "program": "dft", "energy_above_hull_meV_per_atom": 0, "magnetic_order": "antiferromagnetic"}, "notes_on_the_results": {"notes": ["Every transition is moved up by 0.44 eV, which makes the least direct gap 2.27 eV, as in HSE06. The band gap in HSE06 is 2.22 eV, and without phonons nothing is absorbed between the two.", "The transition across r²SCAN+rVV10's least direct gap is forbidden or nearly so: its Kane energy 2|p|²/m is under 0.01 eV. The first transition at that point whose mean Kane energy is 1 eV or more lies 0.29 eV higher.", "Some polarisation reaches 1 per μm at 2.45 eV, and at 2.53 eV all of them do, a spread of 0.09 eV. By axis, it is first reached at 2.45 eV along a, 2.53 eV along b and 2.51 eV along c.", "Up to 9 eV, the mean ε₂, smoothed by 0.1 eV, has peaks of 8.8 at 3.8 eV, 8.9 at 4.5 eV and 9.1 at 5.2 eV.", "The mean index rises by 0.4029 from 656 to 486 nm, for an Abbe number of 4.6, which doesn't count, since the crystal absorbs at or near those wavelengths.", "Sunlight (AM1.5G) offers 10.4 mA/cm² above the band gap of 2.22 eV, of which a film 500 nm thick on a mirror, with no reflection at its front, absorbs 6.8 by direct transitions. With only the radiative loss of a perfect absorber with that gap, a film's efficiency would be 11.9%.", "Spin–orbit coupling, which is left out, narrows the band gap by an estimated 0.36 eV, and may move the onsets by as much. The absorption at 589 nm could then be much stronger. A solar cell's efficiency could be far from this one.", "The remaining notes are on the crystal's structure and ground state.", "The ground state's band edges weren't searched for again with spin–orbit coupling, so its gap with that may be too wide."]}, "run_times": {"this_property": ["HSE06 single point with band energies (24 atoms, 8 k-points, bands at 5 k-points, spin-polarised): 1.8 min on 32 vCPUs (AMD EPYC).", "PBEsol+U single point (24 atoms, 4 k-points, spin-polarised): 19 s on 4 vCPUs (Intel Xeon 6975P-C).", "HSE06 single point (24 atoms, 8 k-points, spin-polarised): 38 s on 32 vCPUs (AMD EPYC).", "r²SCAN+rVV10 single point with independent-particle optics (24 atoms, 72 k-points, 382 bands, k·p interpolation between the k-points, spin-polarised): 7.3 min on 16 vCPUs (Intel Xeon).", "r²SCAN+rVV10 single point with independent-particle optics (24 atoms, 72 k-points, 1 k-point for the optics, 97 empty bands, spin-polarised): 8.4 min on 16 vCPUs (Intel Xeon).", "Together these used 5.5 vCPU-hours."]}}